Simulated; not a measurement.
{"formula": "Mg30NiFeO32", "space_group": "P4/mmm", "property": "relaxed structure and formation energy", "method": {"name": "r²SCAN+U (U = 2.4 eV on Ni and 2.5 eV on Fe)", "program": "dft", "known_error": "On oxides and halides with a U in our tests, it missed measured formation enthalpies by 0.03 eV per atom and volumes by 1% on average. Its competing phases and elements may have used any of our builds. Put on one zero, their energies agreed within 0.13 meV per atom in nine of ten, but about one magnetic run in fifty ended in another state."}, "notes": ["A learned potential took the relaxation's first steps, and DFT finished it. No distortion of lower symmetry was looked for, except any that an order of spins or orbitals brings, so the crystal may be unstable against one.", "The hull is built from a list of measured and predicted phases of these elements, in the same method. Most of those were relaxed by a learned potential and then loosely by DFT, which in a few left the potential's cell as it was.", "The energies of the metals with a U, and of O₂, F₂ and Cl₂, each have a shift that is fitted to measured formation enthalpies.", "A label such as Mg1 counts that element's sites, in the structure's order.", "The formation energy is relative to hcp Mg, Ni's fitted energy, Fe's fitted energy and O₂'s fitted energy.", "In our tests on oxides, the gap in r²SCAN with a U missed measured ones by 0.5 eV on average, and was about as often too wide as too narrow.", "r²SCAN+U can choose the wrong magnetic order, or give one to a crystal that really has none."], "caution": "Some of these results are doubtful; see the notes after them.", "values": {"formation_energy_eV_per_atom": -2.939, "energy_above_hull_meV_per_atom": 5, "band_gap_eV": 2.84, "density_g_per_cm3": 3.77, "volume_Å3_per_atom": 9.32, "magnetic_order": "ferrimagnetic", "kind_of_order_is_decided_in_this_method": false, "net_moment_μB_per_formula_unit": 2.0, "dimensions_of_bonding": 3, "is_polar": false, "nearest_neighbours_Å": {"Mg–O": 2.05, "Fe–O": 2.1, "Ni–O": 2.11}, "neighbours": {"Mg1, Mg2, Mg3, Mg4, Mg5, Mg6, Mg7 and Mg8": "6 O at 2.05 to 2.12 Å [MgO₆ octahedron]", "Ni": "6 O at 2.11 Å [NiO₆ octahedron]", "Fe": "6 O (2 at 2.10 and 4 at 2.16 Å) [FeO₆ octahedron]", "O1 and O5": "5 Mg at 2.09 to 2.10 Å and 1 Ni at 2.11 Å", "O2 and O7": "5 Mg at 2.05 to 2.12 Å and 1 Fe at 2.10 to 2.16 Å", "O3, O4, O6 and O8": "6 Mg at 2.09 to 2.11 Å"}, "shortest_distances_of_other_pairs_Å": {"Mg–Mg": 2.96, "Mg–Ni": 2.97, "Mg–Fe": 2.98}, "lowest_mixture_of_other_formulas": [{"formula": "MgO", "space_group": "Fm-3m", "share_of_atoms": 0.875, "formation_energy_eV_per_atom": -3.047, "structure_is_from": "the Materials Project"}, {"formula": "Mg3NiO4", "space_group": "Pm-3m", "share_of_atoms": 0.062, "formation_energy_eV_per_atom": -2.607, "structure_is_from": "the Materials Project"}, {"formula": "MgFe2O4", "space_group": "P4_122", "share_of_atoms": 0.055, "formation_energy_eV_per_atom": -2.111, "structure_is_from": "the Materials Project"}, {"formula": "Ni", "share_of_atoms": 0.008}], "energy_above_that_mixture_meV_per_atom": 5}, "structure": {"cell": {"a": 8.425, "c": 8.401}, "sites": [["Mg", "1a", 0, 0, 0], ["Mg", "1c", 0.5, 0.5, 0], ["Mg", "2e", 0, 0.5, 0.5], ["Mg", "2f", 0, 0.5, 0], ["Mg", "4j", 0.2499, 0.2499, 0], ["Mg", "4k", 0.2497, 0.2497, 0.5], ["Mg", "8s", 0.2493, 0, 0.2508], ["Mg", "8t", 0.2485, 0.5, 0.2502], ["Ni", "1b", 0, 0, 0.5], ["Fe", "1d", 0.5, 0.5, 0.5], ["O", "2g", 0, 0, 0.2484], ["O", "2h", 0.5, 0.5, 0.2498], ["O", "4i", 0, 0.5, 0.2491], ["O", "4l", 0.2498, 0, 0], ["O", "4m", 0.2504, 0, 0.5], ["O", "4n", 0.2504, 0.5, 0], ["O", "4o", 0.2432, 0.5, 0.5], ["O", "8r", 0.2501, 0.2501, 0.2502]], "relaxed_in": "r²SCAN+U (U = 2.4 eV on Ni and 2.5 eV on Fe)", "before_relaxation": {"source": "a calculated one from the Materials Project", "space_group": "P4/mmm", "cell": {"a": 8.529, "c": 8.506}, "sites": [["Mg", "1a", 0, 0, 0], ["Mg", "1c", 0.5, 0.5, 0], ["Mg", "2e", 0, 0.5, 0.5], ["Mg", "2f", 0, 0.5, 0], ["Mg", "4j", 0.2499, 0.2499, 0], ["Mg", "4k", 0.2497, 0.2497, 0.5], ["Mg", "8s", 0.2494, 0, 0.2508], ["Mg", "8t", 0.2486, 0.5, 0.2499], ["Ni", "1b", 0, 0, 0.5], ["Fe", "1d", 0.5, 0.5, 0.5], ["O", "2g", 0, 0, 0.249], ["O", "2h", 0.5, 0.5, 0.2495], ["O", "4i", 0, 0.5, 0.2492], ["O", "4l", 0.2499, 0, 0], ["O", "4m", 0.2499, 0, 0.5], ["O", "4n", 0.2502, 0.5, 0], ["O", "4o", 0.244, 0.5, 0.5], ["O", "8r", 0.2502, 0.2502, 0.2501]]}}, "notes_on_the_results": {"notes": ["Through its 6 O, each Mg shares edges with 10 to 12 Mg, 0 to 1 Ni and 0 to 1 Fe, and corners with 2 to 6 Mg (Mg–O–Mg 177 to 180°), 0 to 2 Ni and 0 to 2 Fe. Through its 6 O, Ni shares edges with 12 Mg, and corners with 6 Mg. Through its 6 O, Fe shares edges with 12 Mg, and corners with 6 Mg.", "The lowest calculated mixture of competing phases rests on the fitted energy of Ni, with which that metal's compounds are usually off by 0.1 eV for each of its atoms, and seldom by over 0.3. Alloys and other metal-rich compounds of Ni are left out in r²SCAN+U, and one of them might lower the mixture.", "The magnetic order is undecided, since the lowest states are too close to rank with confidence.", "Occupations of the d shells' natural orbitals, out of 1 for each spin, with U = 2.5 eV on Fe and 2.4 eV on Ni: Ni, majority 1.00 × 5 and minority 1.00 × 3, 0.15 × 2; Fe, majority 1.00 × 5 and minority 0.99, 0.14, 0.10, 0.04 × 2.", "The electrons with a U may settle in several states, and this is the lowest that a search found in this cell.", "Whether the band gap is direct is left open, since the calculated cell is nearly 32 copies of a smaller one, whose bands it folds together."]}, "run_times": {"relaxation_and_ground_state": ["The learned potential PET-OMat, first guess at the structure, which DFT may not use (64 atoms): 9 s on 4 vCPUs (Intel Xeon).", "r²SCAN+U single point, 15 runs (spin-polarised): from 9 s (64 atoms, 3×3×3 k-mesh, light settings) to 1.8 min (128 atoms, 75 k-points) on 16 vCPUs, summing to 7.6 min.", "r²SCAN+U single point (64 atoms, 3×3×3 k-mesh, light settings): 37 s on 4 vCPUs (Intel Xeon).", "r²SCAN+U search for the lowest filling of the orbitals (64 atoms, 4 k-points, spin-polarised, light settings): 2.1 min on 16 vCPUs (AMD EPYC).", "r²SCAN+U search for the lowest filling of the orbitals (64 atoms, 4 k-points, spin-polarised, light settings): 70 s on 4 vCPUs (Intel Xeon).", "r²SCAN+U relaxation (64 atoms, 3×3×3 k-mesh, spin-polarised, 5 steps): 18 s on 16 vCPUs (AMD EPYC).", "r²SCAN+U single point (64 atoms, 3×3×3 k-mesh, spin-polarised): 33 s on 16 vCPUs (AMD EPYC).", "r²SCAN+U single point with band energies, 2 runs (64 atoms, 150 k-points, spin-polarised): 67 s (bands at 52 k-points) and 83 s (bands at 50 k-points) on 16 vCPUs (AMD EPYC).", "Together these used 3.6 vCPU-hours."]}}